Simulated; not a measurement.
{"formula": "CsI", "space_group": "Pm-3m", "property": "an insulator's onset of absorption, refractive index and limiting solar efficiency", "method": {"name": "an absorption spectrum, starting from the crystal as relaxed in r²SCAN+rVV10", "program": "dft", "settings": {"gap": "own", "wavelength": 589, "thickness": 500}, "run_in": "r²SCAN+rVV10", "by_quantity": ["optical gap: r²SCAN+rVV10 with independent particles and r²SCAN+rVV10's gap, where absorption reaches 1 per μm; by direct transitions alone, 0.09 eV above the indirect gap", "birefringence: r²SCAN+rVV10 with independent particles and r²SCAN+rVV10's gap, at 589 nm; in size", "birefringence: r²SCAN+rVV10 with independent particles and r²SCAN+rVV10's gap, at long wavelengths; in size", "electronic permittivity: r²SCAN+rVV10 with independent particles and r²SCAN+rVV10's gap", "refractive index: r²SCAN+rVV10 with independent particles and r²SCAN+rVV10's gap, at 589 nm", "refractive index: r²SCAN+rVV10 with independent particles and r²SCAN+rVV10's gap, at long wavelengths"], "in_general": "Direct transitions are summed as independent particles, usually on r²SCAN's bands, and all are moved by one shift, to the chosen method's least direct gap. Excitons, local fields, phonons and spin–orbit coupling are left out. Abbe numbers are typically a quarter too high, and absorption near the edge is often only half the measured. The DFT code gives the shifted dielectric function and the gap's transitions, from few k-points, since it interpolates by k·p theory. Our own scripts work out the absorption, indices, Kane energy and a film's limiting efficiency under NREL's ASTM G173 spectrum."}, "structure": {"cell": {"a": 4.537}, "sites": [["Cs", "1a", 0, 0, 0], ["I", "1b", 0.5, 0.5, 0.5]], "relaxed_in": "r²SCAN+rVV10", "starting_structure": "a measured one from the Crystallography Open Database"}, "values": {"photon_energy_at_which_absorption_reaches_1_per_μm_in_eV": "4.62 (by direct transitions alone, 0.09 eV above the indirect gap)", "height_of_the_onset_of_absorption_above_the_band_gap_in_eV": 0.09, "Kane_energy_of_the_transition_across_the_least_direct_gap_in_eV": 2.91, "spread_of_the_onset_of_absorption_between_polarisations_in_eV": 0, "absorption_coefficient_at_589_nm_in_per_μm": 0, "limiting_solar_efficiency_of_a_film_500_nm_thick_in_%": 0, "refractive_index_at_589_nm": 1.92, "refractive_index_at_589_nm_if_that_lies_below_the_direct_gap": 1.92, "long-wave_refractive_index_by_independent_particles": 1.87, "electronic_permittivity_by_independent_particles": 3.5, "birefringence_at_589_nm": 0, "birefringence_at_589_nm_if_that_lies_below_the_direct_gap": 0, "long-wave_birefringence_by_independent_particles": 0, "Abbe_number": 23.1}, "notes_on_the_results": {"notes": ["Optical spectrum by independent particles, in the DFT code with r²SCAN+rVV10, without excitons, local fields, phonons or spin–orbit coupling. The least direct gap is the same as in r²SCAN+rVV10, 4.61 eV. The band gap in r²SCAN+rVV10 is 4.53 eV, and without phonons nothing is absorbed between the two.", "The transition across r²SCAN+rVV10's least direct gap, at Γ, is allowed: its Kane energy 2|p|²/m is 2.91 eV, as a mean over polarisations. Both ends of the gap are degenerate there, and the Kane energy is for one state at one end, summed over those at the other. If their numbers differ, that one state is at the end with fewer. Another strong one lies only 0.08 eV higher, and isn't counted.", "Averaged over polarisations, absorption reaches 1 per μm (10⁴ cm⁻¹) at 4.62 eV, which is 0.09 eV above the band gap of 4.53 eV, and 10 per μm at 4.93 eV. At 589 nm (2.10 eV) there is none.", "Up to 12 eV, the mean ε₂ has peaks of 6.4 at 6.6 eV and 6.2 at 8.0 eV.", "With the ions held, the mean permittivity is 3.50 in the static limit, for a long-wave index of 1.87. At 589 nm the refractive index is 1.92. The index rises by 0.0400 from 656 to 486 nm, for an Abbe number of 23.1.", "So wide a gap takes little sunlight: a film 500 nm thick would have a limiting efficiency of 0.0%."]}, "run_times": {"this_calculation": ["r²SCAN+rVV10 single point with independent-particle optics, 2 runs (2 atoms, 256 k-points): 4 s (1 k-point for the optics, 9 empty bands) and 8 s (17 empty bands) on 4 vCPUs (Intel Xeon)."]}}